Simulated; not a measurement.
{"formula": "NiSn(SO4)2", "space_group": "C2/m", "property": "electric field gradients and quadrupole couplings", "method": {"name": "r²SCAN+U (U = 2.4 eV on Ni)", "program": "our DFT code", "known_error": "In our tests on 74 crystals, none a known magnet or with a U, 83 quadrupole couplings lay typically 10% from the measured ones, but small ones can be far off, and in four salts with nearly degenerate d orbitals Fe's Mössbauer splittings were mostly 1.6 to 3 times too large."}, "notes": ["The gradients are for atoms at rest. Vzz is the tensor's principal value of largest size. A coupling is the size of eQVzz/h, for the isotope's tabulated quadrupole moment Q (Stone, IAEA, INDC(NDS)-0833, 2021). A site's number counts its element's sites in the structure's order.", "Spin–orbit coupling is left out, which can move the gradients at and beside Sn. In our tests it moved some heavy elements' by next to nothing, and Bi's in Bi₂Se₃ by over half.", "The gradient at Ni is less sure than the known error says. In our repeats of gradients over 0.3 × 10²¹ V/m² that passed our other checks, our DFT code's and VASP's sizes differed by over a quarter at 17 of 48 sites of Ni and 12 of 44 of Ir, against 4% of all others.", "The gradients are those of the magnetic state, whose order, uneven filling of the orbitals or slight distortion can give a site a gradient or an asymmetry that the structure's symmetry forbids. Where it makes a site's atoms differ, the largest is given. An NQR line leaves out the hyperfine field of that order, which would split it.", "The remaining notes are on the crystal's structure and ground state.", "In our tests on oxides of divalent Mn or Ni, the gap in r²SCAN with a U was mostly too narrow, by up to 1.8 eV.", "r²SCAN+U can choose the wrong magnetic order, or give one to a crystal that really has none."], "structure": {"cell": {"a": 8.059, "b": 5.218, "c": 7.318, "beta": 93.63}, "sites": [["Ni", "2a", 0, 0, 0], ["Sn", "2c", 0, 0, 0.5], ["S", "4i", 0.3684, 0, 0.2169], ["O", "4i", 0.246, 0, 0.0626], ["O", "4i", 0.2982, 0, 0.3986], ["O", "8j", 0.0235, 0.2671, 0.7923]], "relaxed_in": "r²SCAN+U (U = 2.4 eV on Ni)", "starting_structure": "a calculated one from the Alexandria database"}, "values": {"sites": {"Ni": {"Vzz_1e21_V_per_m2": -2.2, "asymmetry": 0.11, "isotope": "61Ni", "quadrupole_coupling_size_MHz": 8.61, "highest_NQR_line_MHz": 4.32}, "Sn": {"Vzz_1e21_V_per_m2": -7.69, "asymmetry": 0.06}, "S": {"Vzz_1e21_V_per_m2": -1.0, "asymmetry": 0.79, "isotope": "33S", "quadrupole_coupling_size_MHz": 1.68, "highest_NQR_line_MHz": 0.923}, "O1": {"Vzz_1e21_V_per_m2": 14.3, "asymmetry": 0.25, "Vzz_axis": "towards a neighbouring S", "isotope": "17O", "quadrupole_coupling_size_MHz": 8.84, "highest_NQR_line_MHz": 2.62}, "O2": {"Vzz_1e21_V_per_m2": 13.5, "asymmetry": 0.15, "Vzz_axis": "towards a neighbouring S", "isotope": "17O", "quadrupole_coupling_size_MHz": 8.33, "highest_NQR_line_MHz": 2.49}, "O3": {"Vzz_1e21_V_per_m2": 13.9, "asymmetry": 0.3, "Vzz_axis": "towards a neighbouring S", "isotope": "17O", "quadrupole_coupling_size_MHz": 8.61, "highest_NQR_line_MHz": 2.54}}}, "ground_state": {"method": "r²SCAN+U", "program": "our DFT code", "energy_above_hull_meV_per_atom": 47, "magnetic_order": "antiferromagnetic"}, "notes_on_the_results": {"notes": ["By Löwdin's projections, O1's p orbital along the axis of Vzz holds 1.47 electrons, and the two across it 1.79 each on average; O2's p orbital along the axis of Vzz holds 1.44 electrons, and the two across it 1.78 each on average; O3's p orbital along the axis of Vzz holds 1.45 electrons, and the two across it 1.79 each on average. These counts move charge from anions to cations, so they compare only between sites with like neighbours, and to about 0.03 electron. In our tests such counts followed large changes of a gradient, but not always those of about 10%."]}, "run_times": {"this_property": ["Our DFT code, r²SCAN+U single point with electric field gradients (24 atoms, 144 k-points, spin-polarised): 31 s on 16 vCPUs (AMD EPYC).", "Our DFT code, r²SCAN+U single point (24 atoms, 144 k-points, spin-polarised): 48 s on 16 vCPUs (AMD EPYC).", "Together these used 21 vCPU-minutes."]}}